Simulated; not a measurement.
{"formula": "Zn3Se2S", "space_group": "Cc", "property": "self-trapping of a carrier as a small polaron", "of": {"carrier": "electron"}, "method": {"name": "r²SCAN supercell at one k-point, searched from several distortions in PBEsol, with the carrier's self-interaction avoided by taking its energy from an orbital of the distorted, neutral cell and its forces from a run with a twentieth of it", "program": "VASP 6.6.1, with our DFT code for the permittivities", "known_error": "In 34 cases in oxides and halides, of which only three were free holes, it agreed with measurement on whether a carrier traps itself."}, "notes": ["A starting distortion around a single atom was calculated for Zn, and for no other element.", "Only a few of the crystal's bonds and sites were distorted, so a trap elsewhere isn't ruled out.", "The remaining notes are on the crystal's structure and ground state.", "The gap in r²SCAN is typically 20 to 30% too narrow, by our tests."], "values": {"trapping_energy_eV": 0.0}, "structure": {"cell": {"a": 6.825, "b": 11.823, "c": 6.822, "beta": 109.44}, "sites": [["Zn", "4a", 0, 0.0775, 0], ["Zn", "4a", 0.0034, 0.2432, 0.513], ["Zn", "4a", 0.0186, 0.4165, 0.0135], ["Se", "4a", 0.3817, 0.084, 0.1335], ["Se", "4a", 0.3826, 0.2521, 0.6334], ["S", "4a", 0.3823, 0.4187, 0.1342]], "relaxed_in": "r²SCAN", "starting_structure": "a calculated one from the Alexandria database"}, "ground_state": {"method": "r²SCAN", "program": "our DFT code", "energy_above_hull_meV_per_atom": 5, "magnetic_order": "none"}, "notes_on_the_results": {"notes": ["The supercell has 48 atoms, and its images lie 10.4 Å apart. In that cell, at one mean-value k-point, away from Γ, VASP relaxed four starting distortions with PBEsol, in which none bound the electron, and then the likeliest of them with r²SCAN. In r²SCAN, at that k-point, the undistorted cell's lowest empty orbital is 46% on Zn, 36% on Se and 18% on S, counting only what lies within spheres about the atoms, which would miss much of it if it is s-like.", "No self-trapped electron was found. From the likeliest starting structure it spread too far to count as localised in both functionals, even when the forces that it exerts on the atoms were artificially increased. So the trapping energy is given as 0. A large polaron, wider than the cell, isn't ruled out."]}, "run_times": {"this_property": ["Our DFT code, r²SCAN single point (12 atoms, 36 k-points): 8 s on 4 vCPUs (AMD EPYC 9R45).", "Our DFT code, r²SCAN DFPT Γ-point phonons, permittivity and Born charges with their ground state (12 atoms, 4×4×4 k-mesh, 6×6×6 k-mesh for the density and further k-points of its own for the field's response): 2.6 min on 16 vCPUs (AMD EPYC).", "pydefect, finite-size charge corrections: 2 s on 4 vCPUs (AMD EPYC)."]}}